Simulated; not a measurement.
{"what": "Modifying a surface, as before an etch: OH replaced by Cl, on a rearranged form of amorphous Ta₂O₅ with OH", "coverage": "3 exchanges in the cell, which is 2.4 per nm²", "series": "The coverage changes, through 1, 2, 3 and 4 in the cell.", "method": "Plane-wave PAW DFT in our DFT code, with a smooth cutoff centred on 570 eV, a Γ-centred 2×2 mesh, a dipole correction, and Gaussian smearing of 0.02 eV, extrapolated to zero. Slabs and gases were relaxed in r²SCAN+rVV10. RPBE, rev-vdW-DF2 and HSE06 are single points on the r²SCAN+rVV10 structures and lattice, and of those only rev-vdW-DF2 has dispersion. The cell keeps the untreated lattice, so a modified layer can be strained. Energies have no zero-point, thermal or spin–orbit terms, and none is a barrier. Each slab's energy had a search for lower electronic states, spin-polarised ones included (a lighter one in HSE06). Each gas is the lowest of a few shapes, in each functional's own lowest spin, which needn't be the measured ground state.", "starting_surface": "Ta₂₄H₁₂O₆₆, over 127.0 Å². The slab was cut from a glass that the learned potential PET-MAD-S 1.6 quenched from the melt, and that r²SCAN+rVV10 relaxed to zero stress. Its lower part is held, and carries three split water molecules. That potential placed the water, and annealed the slab, and r²SCAN+rVV10 then chose among several forms. This is one patch of 1.3 nm² of one glass, whose sites differ from each other and from other patches'. All that, and any count in its name, describes the surface as it was first made. A further search with nothing added, on learned potentials and then in DFT, found a rearranged form, which is the start here. Its energy against the first, in eV a cell, is -1.00 in r²SCAN+rVV10, -0.46 in RPBE and -0.94 in rev-vdW-DF2. Back bonds broken: 5 Ta–O. New ones: 2 Ta–O. It has 2 fewer OH and 1 more H₂O. Some H has gone into the slab, down to 3.2 Å under the first form's top cation. Atoms other than H, N, O, S and halogens that lie over 1.2 Å from the first places that they best match: 1 Ta (up to 2.4 Å). A real surface needn't have this form.", "search": "Basin hopping with short anneals, on the learned potentials PET-MAD-XS and PET-MAD-S (1.6), which have no spin, tried 5,319 structures, with the added atoms on the surface, in its bonds and beneath it. The lowest from a search that began on the surface as it was first made was a start and a candidate too. The lowest structures at a neighbouring coverage (after a further search) and with other added elements were also tried here, first on a learned potential. The surface's own atoms could move, but none was added or lost beyond the exchange, which fixes only the net composition. A structure didn't count if a molecule had come off (but for a hydride that hydrogen bonds hold), if two like added atoms had bonded, if one lay among the held atoms, or if it stood over 6 Å above the starting top. DFT calculated 17 of them and relaxed 9, with PET-MAD-S choosing the optimiser's steps. The lowest in this cell needn't be the real surface's form, nor one that it can reach.", "known_errors": "This surface's values haven't been checked against measurements. On elemental metals, r²SCAN+rVV10 overbound 14 measured adatoms by a mean 12% of their bonds (0.41 eV), and RPBE erred by 5%. Against nine measured enthalpies of reactions among main-group gases, the bare electronic energies were off by a mean 2% (0.16 eV) in r²SCAN+rVV10, 8% in RPBE, 5% in rev-vdW-DF2 and 2% in HSE06. Against four of tungsten's fluorides, which also lack spin–orbit coupling, r²SCAN+rVV10 overbound by a mean 7% (0.9 eV). Removal energies haven't been checked against measurements, and aren't etch rates. They can jump by several eV between coverages, with how well the hole heals. Of about 1,600 whose remaining atoms another calculation also reached, a fifth were over 10% lower with the rest in its lowest known form. RPBE's removal energies can be far below the others'. In one test each on Si, TiN and HfO₂, relaxing the slabs in RPBE at its own volume raised them by 1, 5 and 19% (up to 0.65 eV), which closed under a fifth of that difference. A second search, twice as hard and from another seed, ended over 0.05 eV a cell above or below the first in 3 of 78 plain overlayers, and in 33 of 76 rebuilt layers. Those 33 differed by a median 3% of the mean reaction energy (0.04 eV), and four by over 10%. On the same structures and one k-point, VASP differed from our DFT code by a mean 0.7% in both 173 reaction energies (0.01 eV) and 100 removal energies (0.03 eV).", "lowest_structure_in_r²SCAN+rVV10": "The added atoms lie on the surface, and break none of its back bonds.", "reaction_energies_eV (negative is downhill)": [{"reaction": "OH(surface) + HCl(g) → Cl(surface) + H₂O(g)", "mean_from_the_starting_surface": {"r²SCAN+rVV10": -0.17, "RPBE": -0.18, "rev-vdW-DF2": -0.17, "HSE06": -0.18}, "methods_on_its_sign": "they agree", "mean_from_2_to_3_in_the_cell": {"r²SCAN+rVV10": -0.03, "RPBE": -0.07, "rev-vdW-DF2": -0.04, "HSE06": -0.03}}, {"reaction": "OH(surface) + 1/2 Cl₂(g) → Cl(surface) + 1/2 O₂(g) + 1/2 H₂(g)", "mean_from_the_starting_surface": {"r²SCAN+rVV10": 1.35, "RPBE": 1.28, "rev-vdW-DF2": 1.4, "HSE06": 1.46}, "methods_on_its_sign": "they agree"}], "the_modified_layer": {"about": "All in r²SCAN+rVV10, as means over each group. For the surface's own atoms, two numbers are the values before and after the modification. Bonds are judged by distance. A back bond joins two of the starting surface's atoms, other than H and terminal groups, and counts as broken once it's 25% longer or another atom has gone into it. ICOHP (more negative for a stronger covalent bond, and not a bond energy) and the bond order ICOBI come from our DFT code's own, still provisional projection, and compare only between bonds of the same elements. Bader's charges are left out where their basins are in doubt. Löwdin's depend on the projection, and show only trends.", "added_atoms": [{"atoms": "3 Cl, bonded to 1 Ta", "height_over_those_Å": 1.68, "Bader_charge_e": -0.6, "Löwdin_charge_e": -0.31, "Cl–Ta": {"length_Å": 2.366, "range_Å": [2.32, 2.4], "ICOHP_eV": -4.99, "ICOBI": 0.82}}], "lowest_and_highest_added_atom_over_the_starting_top_Å": [-2.62, -0.26], "mean_distance_to_the_nearest_like_added_atom_Å": {"Cl": 3.54}, "the_surface's_atoms": [{"atoms": "1 Ta, bonded to 1 Cl of the added atoms", "rise_Å": -0.1, "Bader_charge_e": [3.05, 2.98], "change_of_Löwdin_charge_e": -0.08, "back_bonds_an_atom": {"before": 5.0, "kept": 5.0}, "kept_back_bonds": {"to": "O", "length_Å": [2.019, 1.985], "ICOHP_eV": [-5.79, -6.18], "ICOBI": [0.698, 0.763]}}, {"atoms": "1 Ta, bonded to 2 Cl of the added atoms", "rise_Å": 0.03, "Bader_charge_e": [3.09, 2.95], "change_of_Löwdin_charge_e": -0.21, "back_bonds_an_atom": {"before": 4.0, "kept": 4.0}, "kept_back_bonds": {"to": "O", "length_Å": [1.994, 1.978], "ICOHP_eV": [-5.85, -5.92], "ICOBI": [0.702, 0.738]}}], "broken_back_bonds_in_the_cell": 0}, "levels_eV": {"about": "The edges are the highest filled and lowest empty levels on the mesh, from the vacuum over the top face. The whole slab's are often states of its untreated back, so the upper half's take only levels with a third or more of their weight above about the starting slab's middle, and can jump by 1 eV or more as a level crosses that share. They are a thin slab's, which may be surface states, and aren't the bulk's ionisation energy or electron affinity.", "edges": {"r²SCAN+rVV10": {"before": {"whole_slab": [-7.5, -3.76], "upper_half": [-7.5, -3.62]}, "after": {"whole_slab": [-8.08, -4.72], "upper_half": [-8.08, -4.68]}}, "HSE06": {"before": {"whole_slab": [-8.31, -3.5], "upper_half": [-8.31, -3.35]}, "after": {"whole_slab": [-8.7, -4.45], "upper_half": [-8.7, -4.32]}}}, "rise_of_the_vacuum_level_over_the_held_atoms'_potential": {"r²SCAN+rVV10": 0.95, "RPBE": 0.95, "rev-vdW-DF2": 0.91, "HSE06": 0.94}}, "other_structures": {"others_that_r²SCAN+rVV10_relaxed_to_within_0.01_to_0.2_eV_a_cell": 3, "some_with_other_sites_or_bonds (which needn't be the next lowest)": [{"r²SCAN+rVV10_energy_above_this_one_eV_a_cell": 0.03, "added_atoms": "2 Cl bonded to 1 Ta; 1 Cl bonded to 1 Ta, with at least one of those over 0.6 Å above it. Broken bonds of the surface's own: 0."}]}, "structure": {"about": "Relaxed in r²SCAN+rVV10, in Cartesian Å, and without its 63 deepest atoms.", "cell": [[11.128, 0.0, 0.0], [-0.443, 11.412, 0.0], [0.0, 0.0, 32.0]], "added": ["Cl 4.55 0.39 14.29", "Cl 7.06 10.39 14.15", "Cl 0.85 11.21 11.93"], "others": ["H 8.47 11.01 12.77", "Ta 5.36 10.93 12.55", "O 4.57 9.13 12.46", "H 9.83 11.33 11.96", "O 6.64 1.23 11.92", "O 8.85 11.30 11.91", "O 5.70 6.83 11.40", "O 3.92 11.38 11.32", "O 8.45 6.00 11.25", "O 6.55 10.15 11.16", "O 0.25 6.67 10.99", "O 6.57 4.01 10.98", "Ta 4.19 8.04 10.97", "O 3.04 6.45 10.93", "O 8.96 8.74 10.85", "O 2.59 9.07 10.62", "O 9.13 2.87 10.57", "Ta 7.19 2.20 10.44", "Ta 6.76 5.74 10.39", "Ta 2.50 10.92 10.24", "Ta 9.65 7.11 10.22", "Ta 8.08 10.35 10.11", "Ta 1.58 5.79 9.97", "O 0.84 3.91 9.92", "O 2.55 1.41 9.74", "O 9.86 11.07 9.62", "O 7.83 0.66 9.51", "O 4.87 8.62 9.34", "O 5.63 2.26 9.27", "O 10.08 5.39 9.15", "Ta 10.02 3.56 9.10", "O 3.05 4.40 9.08", "O 7.84 6.85 8.99"]}, "run_times": ["r²SCAN+rVV10 relaxation of the starting surface in our DFT code, with other functionals' single points, 2 runs (102 atoms): 768 to 1,795 s each on 16 vCPUs (AMD EPYC, AMD EPYC 9755).", "r²SCAN+rVV10 relaxations of a gas in our DFT code, with other functionals' single points, 5 runs (2 to 3 atoms): 29 to 800 s each on 8 vCPUs (AMD EPYC).", "r²SCAN+rVV10 relaxations with the treatment undone, in our DFT code (102 atoms): 1,117 s on 16 vCPUs (AMD EPYC 9755).", "HSE06 single points in our DFT code, from r²SCAN+rVV10's states, 2 runs (99 to 102 atoms): 62 to 68 s each on one H100.", "basin hopping on the learned potentials PET-MAD-XS and PET-MAD-S (1.6), 4 runs (99 atoms): 821 to 1,735 s each on 16 vCPUs (AMD EPYC, Intel Xeon).", "r²SCAN+rVV10 relaxations of a coverage's candidates in our DFT code, with other functionals' single points (99 atoms): 4,564 s on 16 vCPUs (Intel Xeon 6975P-C).", "relaxations with a learned potential, and not DFT, 4 runs (99 atoms): 1 to 3 s each on one shared H100.", "a look for atoms to remove, on the learned potential PET-MAD-S (1.6): 1 s on 16 vCPUs (AMD EPYC 9755)."]}